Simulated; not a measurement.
{"formula": "LaMnGa6", "space_group": "P4/mmm", "property": "plasma frequency and Fermi velocity", "method": {"name": "r²SCAN", "program": "The DFT code and BoltzTraP2 26.3.1", "known_error": "In our tests on 28 metals, its plasma frequencies missed the measured ones by 13% in the median and were mostly too high, most of all in the magnets Fe and FeSn, at 1.7 and 2.6 times the measured."}, "notes": ["BoltzTraP2 interpolated the bands from 816 irreducible k-points. The sums over the Fermi surface are at 300 K, without spin–orbit coupling. The plasma frequency is Drude's, unscreened. All electrons are taken to have one mean free path λ, which isn't calculated. Correlations that make electrons heavier are left out.", "These are the figures of the magnetic order that is given, and can change much with that order.", "The remaining notes are on the crystal's structure and ground state.", "r²SCAN can give a metal moments that are too large, or that the real one lacks, and can choose the wrong order."], "structure": {"cell": {"a": 4.281, "c": 8.277}, "sites": [["La", "1a", 0, 0, 0], ["Mn", "1b", 0, 0, 0.5], ["Ga", "2h", 0.5, 0.5, 0.1474], ["Ga", "4i", 0, 0.5, 0.3267]], "relaxed_in": "r²SCAN", "starting_structure": "a calculated one from the Alexandria database"}, "values": {"plasma_frequency_eV": 4.5, "rms_fermi_velocity_1e5_m_per_s": 6.92, "resistivity_times_mean_free_path_1e-16_ohm_m2": 18.2, "lowest_plasma_frequency_eV": 4.1, "highest_plasma_frequency_eV": 4.68, "resistivity_times_mean_free_path_along_best_axis_1e-16_ohm_m2": 17.2, "resistivity_times_mean_free_path_along_worst_axis_1e-16_ohm_m2": 20.7, "spin_polarisation_of_current_percent": 6}, "ground_state": {"method": "r²SCAN", "program": "dft", "energy_above_hull_meV_per_atom": 31, "magnetic_order": "ferromagnetic"}, "notes_on_the_results": {"notes": ["The plasma frequency is 4.68 eV in the ab plane and 4.10 along c, with a root mean square of 4.50.", "The resistivity times λ is 17.2 × 10⁻¹⁶ Ω m² in the ab plane and 20.7 along c, with a harmonic mean of 18.2.", "The mean plasma frequency is 3.28 eV for the majority spin and 3.08 eV for the minority spin, which add in squares. In these sums the two spins have 0.14 and 0.17 states per eV and atom, with root-mean-square velocities of 7.60 and 6.34 × 10⁵ m/s. With one relaxation time, the current's spin polarisation is 6%, in favour of the majority spin."]}, "run_times": {"this_property": ["r²SCAN single point with band energies, 7 runs (8 atoms, 576 k-points, spin-polarised): from 14 s (bands at 60 k-points) to 33 s (bands at 816 k-points) on 16 vCPUs (AMD EPYC), summing to 2.9 min.", "BoltzTraP2, band interpolation and Boltzmann transport, 4 runs (8 atoms): from 13 s (8 bands, 60 irreducible k-points) to 20 s (9 bands, 816 irreducible k-points) on 4 vCPUs (AMD EPYC), summing to 65 s.", "Together these used 51 vCPU-minutes."]}}